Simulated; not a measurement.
{"formula": "MgZrMoO6", "space_group": "P4_2nm", "property": "spin–orbit splittings at the band edges", "method": {"name": "r²SCAN with spin–orbit coupling", "program": "dft", "known_error": "In our tests on 11 semiconductors with no atom heavier than tellurium, r²SCAN's split-off energies were typically 5% under the measured ones (in Carrier and Wei, arXiv:cond-mat/0403409), while its gaps are usually too narrow, and its spin splittings have had only one test against measurement (Sakano et al., arXiv:1205.3005)."}, "notes": ["The bands, and so the gap, were made self-consistent with spin–orbit coupling, with no atom moved.", "The remaining notes are on the crystal's structure and ground state.", "The gap in r²SCAN is typically 20 to 30% too narrow, by our tests."], "values": {"r²SCAN_gap_without_the_coupling_eV": 2.11, "r²SCAN_gap_with_the_coupling_eV": 2.11, "valence_top_at": "Γ", "conduction_bottom_at": "Γ", "valence_spin_splitting_meV": 0, "valence_spin_splitting_coefficient_α_eV_Å": "under 0.05", "conduction_spin_splitting_meV": 0, "conduction_spin_splitting_coefficient_α_eV_Å": "under 0.05"}, "structure": {"cell": {"a": 4.747, "c": 9.249}, "sites": [["Mg", "2a", 0, 0, 0], ["Zr", "2a", 0, 0, 0.332], ["Mo", "2a", 0, 0, 0.6672], ["O", "4c", 0.1907, 0.1907, 0.5159], ["O", "4c", 0.1907, 0.1907, 0.8224], ["O", "4c", 0.2125, 0.2125, 0.1694]], "relaxed_in": "r²SCAN", "starting_structure": "a calculated one from the Alexandria database"}, "ground_state": {"method": "r²SCAN", "program": "dft", "energy_above_hull_meV_per_atom": 105, "magnetic_order": "none"}, "notes_on_the_results": {"notes": ["Without the coupling, the conduction edge at Γ has three levels within 277 meV. With it, the second pair of levels there lies 230 meV higher than the first, and the third 287 meV higher. The closest fit to one threefold level has a split-off energy of 50 meV. That doesn't count as a value, since unrelated levels can fit so small an energy by chance.", "Without the coupling, the valence edge isn't a threefold level that lies clear of the other bands, so it gets no split-off energy.", "Spins at the valence edge: the band's two branches lie within 1 meV of each other. Near Γ they have no splitting that is linear in k, or one with a coefficient under 0.05 eV Å.", "Spins at the conduction edge: the band's two branches lie within 1 meV of each other. Near Γ they have no splitting that is linear in k, or one with a coefficient under 0.05 eV Å. The fit gives about 0.040, which is too small to be resolved here."]}, "run_times": {"this_property": ["r²SCAN+SOC single point with band energies (18 atoms, 75 k-points, with a search for the band edges over many further k-points): 30 s on 16 vCPUs (AMD EPYC)."]}}